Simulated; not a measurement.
{"series": "Ge on Ti in anatase TiO₂", "what_changes": "the dopant's concentration, and with it the shape of its ordered array", "about": "These values are gathered from the members' own records, and the series may have further members that aren't given here. A pair of members is compared in the methods that have both. The methods disagree on it if two put it in opposite orders, each by more than any stated margin, and it's otherwise too close to tell if one is within that margin. Signs are counted likewise. A percentage is null where the mean size is within the margin. Agreement between methods doesn't show that they're right.", "quantities": [{"quantity": "free electrons for each dopant, with holes negative", "methods_and_checks": ["Plane-wave PAW calculations in VASP 6.6.1 (our patched build) of ordered supercells with the undoped lattice, on r²SCAN's structures (with rVV10 in a layered host), with no spin–orbit coupling. Our own script unfolds their bands onto the host's."], "members": [{"member": "1.56% of the Ti sites (4.6×10²⁰ cm⁻³)", "r²SCAN": 0.0, "TASK": 0.0, "LAK": 0.0}, {"member": "3.12% of the Ti sites (9.1×10²⁰ cm⁻³)", "r²SCAN": 0.0, "TASK": 0.0, "LAK": 0.0}, {"member": "6.25% of the Ti sites (1.8×10²¹ cm⁻³)", "note": "In r²SCAN, TASK and LAK other states lie between the host's edges, so the cell's own gap is narrower.", "HSE06": 0.0, "r²SCAN": 0.0, "TASK": 0.0, "LAK": 0.0}], "agreement": {"margin": 0.15, "all methods": {"on_each_member's_sign": {"agree": 0, "disagree": 0, "too_close_to_tell": 3}, "on_each_pair's_order": {"agree": 0, "disagree": 0, "too_close_to_tell": 3}}, "TASK against r²SCAN": {"on_each_member's_sign": {"agree": 0, "disagree": 0, "too_close_to_tell": 3}, "on_each_pair's_order": {"agree": 0, "disagree": 0, "too_close_to_tell": 3}, "mean_difference": 0.0, "mean_absolute_difference_as_percent_of_the_mean_size": null, "mean_absolute_difference_in_changes_between_members_as_percent_of_their_mean_size": null}, "LAK against r²SCAN": {"on_each_member's_sign": {"agree": 0, "disagree": 0, "too_close_to_tell": 3}, "on_each_pair's_order": {"agree": 0, "disagree": 0, "too_close_to_tell": 3}, "mean_difference": 0.0, "mean_absolute_difference_as_percent_of_the_mean_size": null, "mean_absolute_difference_in_changes_between_members_as_percent_of_their_mean_size": null}}}, {"quantity": "the gap between the cell's own filled and empty bands, at the undoped lattice, in eV", "methods_and_checks": ["Plane-wave PAW calculations in VASP 6.6.1 (our patched build) of ordered supercells with the undoped lattice, on r²SCAN's structures (with rVV10 in a layered host), with no spin–orbit coupling. Our own script unfolds their bands onto the host's. It's over the k-points that were run, and counts the dopant's own bands. It's negative where they overlap, and isn't given where the carriers are clearly free or a band is partly filled."], "members": [{"member": "1.56% of the Ti sites (4.6×10²⁰ cm⁻³)", "r²SCAN": 2.563, "TASK": 3.007, "LAK": 2.754}, {"member": "3.12% of the Ti sites (9.1×10²⁰ cm⁻³)", "r²SCAN": 2.571, "TASK": 3.011, "LAK": 2.765}, {"member": "6.25% of the Ti sites (1.8×10²¹ cm⁻³)", "note": "In r²SCAN, TASK and LAK other states lie between the host's edges, so the cell's own gap is narrower.", "HSE06": 3.63, "r²SCAN": 2.549, "TASK": 2.981, "LAK": 2.737}], "agreement": {"margin": 0.01, "all methods": {"on_each_member's_sign": {"agree": 3, "disagree": 0}, "on_each_pair's_order": {"agree": 2, "disagree": 0, "too_close_to_tell": 1}}, "TASK against r²SCAN": {"on_each_member's_sign": {"agree": 3, "disagree": 0}, "on_each_pair's_order": {"agree": 2, "disagree": 0, "too_close_to_tell": 1}, "mean_difference": 0.439, "mean_absolute_difference_as_percent_of_the_mean_size": 17.1, "mean_absolute_difference_in_changes_between_members_as_percent_of_their_mean_size": 54.5}, "LAK against r²SCAN": {"on_each_member's_sign": {"agree": 3, "disagree": 0}, "on_each_pair's_order": {"agree": 2, "disagree": 0, "too_close_to_tell": 1}, "mean_difference": 0.191, "mean_absolute_difference_as_percent_of_the_mean_size": 7.5, "mean_absolute_difference_in_changes_between_members_as_percent_of_their_mean_size": 27.3}}}, {"quantity": "the change in the gap between the host's band edges, at the undoped lattice, in eV", "methods_and_checks": ["Plane-wave PAW calculations in VASP 6.6.1 (our patched build) of ordered supercells with the undoped lattice, on r²SCAN's structures (with rVV10 in a layered host), with no spin–orbit coupling. Our own script unfolds their bands onto the host's. None of these functionals has the carriers' dynamical screening, which narrows a real doped crystal's gap, and only the hybrid has part of their exchange. The gap's narrowing by carriers missed our check: for Si in β-Ga₂O₃ and Zn in GaAs, HSE06 gave only about 12% of that inferred from measurements, and the meta-GGAs about 5%. For 11 isovalent dopants in tetrahedral hosts and In₂O₃, HSE06's change of gap, with the lattice free, always had the measured sign, and a median error of 0.02 eV, or 18% (15 to 34% in the meta-GGAs). It missed our check on the differences between one host's dopants. The array's shape matters. For 147 dopants in two shapes of cell, scaled to one concentration, r²SCAN's change of gap differed by a median of 0.012 eV (28% of it), and for one in ten by over 0.04 eV, or more than its own size. The edges are the host's own, at 0.86 of the way from Γ to X and at Γ, and each is the mean of any states that the dopant splits, at one k-point of the cell. Its own states, a split-off one or another valley may lie further into the gap."], "members": [{"member": "1.56% of the Ti sites (4.6×10²⁰ cm⁻³)", "r²SCAN": 0.02, "TASK": 0.02, "LAK": 0.019}, {"member": "3.12% of the Ti sites (9.1×10²⁰ cm⁻³)", "r²SCAN": 0.038, "TASK": 0.038, "LAK": 0.035}, {"member": "6.25% of the Ti sites (1.8×10²¹ cm⁻³)", "note": "In r²SCAN, TASK and LAK other states lie between the host's edges, so the cell's own gap is narrower.", "HSE06": 0.069, "r²SCAN": 0.054, "TASK": 0.049, "LAK": 0.051}], "agreement": {"margin": 0.01, "all methods": {"on_each_member's_sign": {"agree": 3, "disagree": 0}, "on_each_pair's_order": {"agree": 3, "disagree": 0}}, "TASK against r²SCAN": {"on_each_member's_sign": {"agree": 3, "disagree": 0}, "on_each_pair's_order": {"agree": 3, "disagree": 0}, "mean_difference": -0.00167, "mean_absolute_difference_as_percent_of_the_mean_size": 4.5, "mean_absolute_difference_in_changes_between_members_as_percent_of_their_mean_size": 14.7}, "LAK against r²SCAN": {"on_each_member's_sign": {"agree": 3, "disagree": 0}, "on_each_pair's_order": {"agree": 3, "disagree": 0}, "mean_difference": -0.00233, "mean_absolute_difference_as_percent_of_the_mean_size": 6.2, "mean_absolute_difference_in_changes_between_members_as_percent_of_their_mean_size": 5.9}}}, {"quantity": "the change in the gap once the lattice is free, in eV", "methods_and_checks": ["Plane-wave PAW calculations in VASP 6.6.1 (our patched build) of ordered supercells with the undoped lattice, on r²SCAN's structures (with rVV10 in a layered host), with no spin–orbit coupling. Our own script unfolds their bands onto the host's. None of these functionals has the carriers' dynamical screening, which narrows a real doped crystal's gap, and only the hybrid has part of their exchange. The gap's narrowing by carriers missed our check: for Si in β-Ga₂O₃ and Zn in GaAs, HSE06 gave only about 12% of that inferred from measurements, and the meta-GGAs about 5%. For 11 isovalent dopants in tetrahedral hosts and In₂O₃, HSE06's change of gap, with the lattice free, always had the measured sign, and a median error of 0.02 eV, or 18% (15 to 34% in the meta-GGAs). It missed our check on the differences between one host's dopants. The array's shape matters. For 147 dopants in two shapes of cell, scaled to one concentration, r²SCAN's change of gap differed by a median of 0.012 eV (28% of it), and for one in ten by over 0.04 eV, or more than its own size. The edges are the host's own, at 0.86 of the way from Γ to X and at Γ, and each is the mean of any states that the dopant splits, at one k-point of the cell. Its own states, a split-off one or another valley may lie further into the gap. To that is added the undoped host's change of gap, in r²SCAN, under the strain that would free the doped cell."], "members": [{"member": "1.56% of the Ti sites (4.6×10²⁰ cm⁻³)", "r²SCAN": 0.024, "TASK": 0.024, "LAK": 0.023}, {"member": "3.12% of the Ti sites (9.1×10²⁰ cm⁻³)", "r²SCAN": 0.045, "TASK": 0.045, "LAK": 0.041}, {"member": "6.25% of the Ti sites (1.8×10²¹ cm⁻³)", "note": "In r²SCAN, TASK and LAK other states lie between the host's edges, so the cell's own gap is narrower.", "HSE06": 0.086, "r²SCAN": 0.071, "TASK": 0.067, "LAK": 0.069}], "agreement": {"margin": 0.01, "all methods": {"on_each_member's_sign": {"agree": 3, "disagree": 0}, "on_each_pair's_order": {"agree": 3, "disagree": 0}}, "TASK against r²SCAN": {"on_each_member's_sign": {"agree": 3, "disagree": 0}, "on_each_pair's_order": {"agree": 3, "disagree": 0}, "mean_difference": -0.00133, "mean_absolute_difference_as_percent_of_the_mean_size": 2.9, "mean_absolute_difference_in_changes_between_members_as_percent_of_their_mean_size": 8.5}, "LAK against r²SCAN": {"on_each_member's_sign": {"agree": 3, "disagree": 0}, "on_each_pair's_order": {"agree": 3, "disagree": 0}, "mean_difference": -0.00233, "mean_absolute_difference_as_percent_of_the_mean_size": 5.0, "mean_absolute_difference_in_changes_between_members_as_percent_of_their_mean_size": 6.4}}}, {"quantity": "the lattice's mean linear strain over the dopants' density, in Å³", "methods_and_checks": ["r²SCAN in VASP 6.6.1 (our patched build): the stress of an ordered supercell, relaxed at the undoped lattice, over the host's stiffness. Against measured lattices, for 17 dopants in Si, Ge, diamond, GaAs, GaSb and two oxides, the median error in the strain over the dopants' density was 0.25 Å³, or 9%, with every sign right, which passed our check. In those oxides, Nb's in SrTiO₃ was 1% too large, and Sn's in In₂O₃ 37% too small. It has no layered host."], "members": [{"member": "1.56% of the Ti sites (4.6×10²⁰ cm⁻³)", "r²SCAN": -0.85}, {"member": "3.12% of the Ti sites (9.1×10²⁰ cm⁻³)", "r²SCAN": -0.86}, {"member": "6.25% of the Ti sites (1.8×10²¹ cm⁻³)", "note": "In r²SCAN, TASK and LAK other states lie between the host's edges, so the cell's own gap is narrower.", "r²SCAN": -0.82}]}]}